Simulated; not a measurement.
{"formula": "Rb3LiMn2Cl8", "space_group": "P-3m1", "property": "electric field gradients and quadrupole couplings", "method": {"name": "r²SCAN+U+rVV10 (U = 1.7 eV on Mn)", "program": "dft", "known_error": "In our tests on 74 crystals, none a known magnet or with a U, 83 quadrupole couplings lay typically 10% from the measured ones, but small ones can be far off, and in four salts with nearly degenerate d orbitals Fe's Mössbauer splittings were mostly 1.6 to 3 times too large."}, "notes": ["The gradients are for atoms at rest. Vzz is the tensor's principal value of largest size. A coupling is the size of eQVzz/h, for the isotope's tabulated quadrupole moment Q (Stone, IAEA, INDC(NDS)-0833, 2021). A site's number counts its element's sites in the structure's order.", "The gradients are those of the magnetic state, whose order, uneven filling of the orbitals or slight distortion can give a site a gradient or an asymmetry that the structure's symmetry forbids. Where it makes a site's atoms differ, the largest is given. An NQR line leaves out the hyperfine field of that order, which would split it.", "The remaining notes are on the crystal's structure and ground state.", "In our tests on five chlorides and bromides, the gap in r²SCAN with a U was up to 1.5 eV too narrow.", "r²SCAN+U+rVV10 can choose the wrong magnetic order, or give one to a crystal that really has none."], "values": {"sites": {"Rb1": {"Vzz_1e21_V_per_m2": -3.2, "asymmetry": 0.0, "isotope": "87Rb", "quadrupole_coupling_size_MHz": 10.3, "highest_NQR_line_MHz": 5.17}, "Rb2": {"Vzz_1e21_V_per_m2": -2.29, "asymmetry": 0.0, "isotope": "87Rb", "quadrupole_coupling_size_MHz": 7.39, "highest_NQR_line_MHz": 3.69}, "Li": {"Vzz_1e21_V_per_m2": -0.022, "asymmetry": 0.0, "isotope": "7Li", "quadrupole_coupling_size_MHz": 0.022, "highest_NQR_line_MHz": 0.011}, "Mn": {"Vzz_1e21_V_per_m2": -3.67, "asymmetry": 0.0, "isotope": "55Mn", "quadrupole_coupling_size_MHz": 29.2, "highest_NQR_line_MHz": 8.77}, "Cl1": {"Vzz_1e21_V_per_m2": 6.72, "asymmetry": 0.0, "Vzz_axis": "along c (towards a neighbouring Mn)", "isotope": "35Cl", "quadrupole_coupling_size_MHz": 13.3, "highest_NQR_line_MHz": 6.63}, "Cl2": {"Vzz_1e21_V_per_m2": 6.77, "asymmetry": 0.06, "Vzz_axis": "along its bonds to Li and Mn", "isotope": "35Cl", "quadrupole_coupling_size_MHz": 13.4, "highest_NQR_line_MHz": 6.69}}}, "structure": {"cell": {"a": 7.065, "c": 9.139}, "sites": [["Rb", "1a", 0, 0, 0], ["Rb", "2d", "1/3", "2/3", 0.3841], ["Li", "1b", 0, 0, 0.5], ["Mn", "2d", "1/3", "2/3", 0.7936], ["Cl", "2d", "1/3", "2/3", 0.0454], ["Cl", "6i", 0.1609, 0.8391, 0.6766]], "relaxed_in": "r²SCAN+U+rVV10 (U = 1.7 eV on Mn)", "starting_structure": "a calculated one from the Alexandria database"}, "ground_state": {"method": "r²SCAN+U+rVV10", "program": "dft", "energy_above_hull_meV_per_atom": 61, "magnetic_order": "antiferromagnetic"}, "notes_on_the_results": {"notes": ["By Löwdin's projections, Cl1's p orbital along the axis of Vzz holds 1.82 electrons, and the two across it 1.95 each on average; Cl2's p orbital along the axis of Vzz holds 1.84 electrons, and the two across it 1.94 each on average. These counts move charge from anions to cations, so they compare only between sites with like neighbours, and to about 0.03 electron. In our tests an imbalance of under 0.2 electron followed the gradient poorly."]}, "run_times": {"this_property": ["r²SCAN+U+rVV10 single point with electric field gradients (28 atoms, 72 k-points, spin-polarised): 63 s on 16 vCPUs (Intel Xeon).", "r²SCAN+U+rVV10 single point (28 atoms, 72 k-points, spin-polarised): 67 s on 16 vCPUs (Intel Xeon).", "Together these used 35 vCPU-minutes."]}}